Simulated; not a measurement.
{"formula": "CaMg3Pd2", "space_group": "P6/mmm", "property": "electric field gradients and quadrupole couplings", "method": {"name": "r²SCAN", "program": "our DFT code", "known_error": "In our tests on 74 crystals, none a known magnet or with a U, 83 quadrupole couplings lay typically 10% from the measured ones, but small ones can be far off, and in four salts with nearly degenerate d orbitals Fe's Mössbauer splittings were mostly 1.6 to 3 times too large."}, "notes": ["The gradients are for atoms at rest. Vzz is the tensor's principal value of largest size. A coupling is the size of eQVzz/h, for the isotope's tabulated quadrupole moment Q (Stone, IAEA, INDC(NDS)-0833, 2021).", "The gradient at Pd is what is left of large parts that cancel. In our repeats of gradients over 0.3 × 10²¹ V/m² that passed our other checks, our DFT code's and VASP's sizes differed by over a quarter at 3 of 36 sites of Pd and 12 of 55 of Pt.", "The gradients are those of the magnetic state, whose order, uneven filling of the orbitals or slight distortion can give a site a gradient or an asymmetry that the structure's symmetry forbids. Where it makes a site's atoms differ, the largest is given. An NQR line leaves out the hyperfine field of that order, which would split it."], "caution": "Some of these results are doubtful; see the notes after them.", "structure": {"cell": {"a": 5.849, "c": 4.221}, "sites": [["Ca", "1a", 0, 0, 0], ["Mg", "3g", 0.5, 0, 0.5], ["Pd", "2c", "1/3", "2/3", 0]], "relaxed_in": "r²SCAN", "starting_structure": "a calculated one from the Alexandria database"}, "values": {"sites": {"Ca": {"Vzz_1e21_V_per_m2": 2.84, "asymmetry": 0.0, "isotope": "43Ca", "quadrupole_coupling_size_MHz": 2.8, "highest_NQR_line_MHz": 0.601}, "Mg": {"Vzz_1e21_V_per_m2": 2.24, "asymmetry": 0.02, "Vzz_axis": "at right angles to c", "isotope": "25Mg", "quadrupole_coupling_size_MHz": 10.8, "highest_NQR_line_MHz": 3.23}, "Pd": {"Vzz_1e21_V_per_m2": 3.6, "asymmetry": 0.0, "isotope": "105Pd", "quadrupole_coupling_size_MHz": 57.5, "highest_NQR_line_MHz": 17.2}}}, "ground_state": {"method": "r²SCAN", "program": "our DFT code", "energy_above_hull_meV_per_atom": 62, "magnetic_order": "ferromagnetic", "kind_of_order_is_decided_in_this_method": false}, "notes_on_the_results": {"notes": ["Among the atoms of Mg, Vzz lies along 3 different directions.", "At Ca and Pd, a coarser mesh of k-points may change the gradient by up to a quarter, or by 0.04 × 10²¹ V/m² where it is small.", "The remaining notes are on the crystal's structure and ground state.", "The magnetic order is undecided, since no order with opposed spins was tried. DFT often gives a metal weak moments that the real one lacks, so this one's may not be real."]}, "run_times": {"this_property": ["Our DFT code, r²SCAN single point with electric field gradients, 2 runs (6 atoms, spin-polarised): 24 s (1,815 k-points) and 48 s (3,724 k-points) on 16 vCPUs (AMD EPYC)."]}}